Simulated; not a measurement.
{"formula": "Ca2SiO4", "space_group": "P2_1/c", "property": "Seebeck coefficient against doping and temperature", "of": {"carriers": "holes"}, "method": {"name": "Boltzmann equation at a constant relaxation time, on r²SCAN's bands with spin–orbit coupling", "program": "The DFT code and BoltzTraP2 26.3.1", "known_error": "In our only tests with gaps over 1 eV in r²SCAN, on three oxides and TiCoSb, whose gaps reach 2.2 eV, it fell short of all 14 measured coefficients, typically by a third. Our checks add no k-points between the lines that a note describes, so a value can occasionally be off by several times what they show, above all where many bands cross near an edge, as in a supercell."}, "notes": ["Each mass is that of one parabolic band with as many holes and the same conductivity or Seebeck coefficient.", "The values without an axis are for grains of all orientations side by side. In so low a symmetry the axes are the conductivity's principal ones, which are found anew at each doping and temperature.", "While one sign of carrier conducts, the coefficient depends on how the relaxation time changes with energy, and not on its length. The second set of values has scattering in proportion to the density of states, which in doped crystals missed measurements by more, nearly always falling short, and sometimes had the wrong sign.", "Doping only moves the Fermi level in the static crystal's bands, which is crude at 10²¹ per cm³. Phonon drag and polarons are left out, and whether the crystal can be so doped or so heated isn't calculated.", "The remaining notes are on the crystal's structure and ground state.", "A real form can lie above another if it is made at high pressure or temperature. DFT can also misrank two forms, as r²SCAN puts rutile above anatase, and hcp Co above bcc.", "The gap in r²SCAN is typically 20 to 30% too narrow, by our tests."], "caution": "Some of these results are doubtful; see the notes after them.", "structure": {"cell": {"a": 5.505, "b": 6.738, "c": 10.387, "beta": 117.03}, "sites": [["Ca", "4e", 0.017, 0.0023, 0.2985], ["Ca", "4e", 0.2952, 0.6562, 0.5688], ["Si", "4e", 0.3494, 0.2184, 0.5817], ["O", "4e", 0.1499, 0.1679, 0.1375], ["O", "4e", 0.2752, 0.1704, 0.9271], ["O", "4e", 0.2755, 0.5138, 0.0583], ["O", "4e", 0.3287, 0.7501, 0.3066]], "relaxed_in": "r²SCAN", "starting_structure": "a measured one from the Crystallography Open Database"}, "values": {"net_doping_per_cm3": [1e+18, 1e+19, 1e+20, 1e+21], "seebeck_coefficient_microvolt_per_K": {"300 K": [780, 582, 384, 190], "600 K": [819, 620, 422, 221], "900 K": [849, 651, 452, 254]}, "seebeck_coefficient_with_scattering_by_density_of_states_microvolt_per_K": {"300 K": [731, 533, 337, 165], "600 K": [833, 634, 436, 244], "900 K": [881, 683, 485, 289]}, "seebeck_coefficient_by_axis_microvolt_per_K": {"best conducting": {"300 K": [781, 583, 385, 189], "600 K": [812, 614, 415, 212], "900 K": [831, 633, 434, 233]}, "second": {"300 K": [775, 577, 379, 185], "600 K": [812, 613, 414, 213], "900 K": [838, 639, 441, 241]}, "third": {"300 K": [799, 600, 403, 213], "600 K": [894, 695, 497, 302], "900 K": [954, 756, 557, 359]}}, "conductivity_over_relaxation_time_1e18_per_ohm_m_s": {"300 K": [0.0026, 0.026, 0.26, 2.4], "600 K": [0.0018, 0.018, 0.18, 1.7], "900 K": [0.0014, 0.014, 0.14, 1.4]}, "conductivity_over_relaxation_time_by_axis_1e18_per_ohm_m_s": {"best conducting": {"300 K": [0.0052, 0.052, 0.51, 4.7], "600 K": [0.0035, 0.035, 0.35, 3.3], "900 K": [0.0027, 0.027, 0.26, 2.5]}, "second": {"300 K": [0.0021, 0.021, 0.21, 1.9], "600 K": [0.0014, 0.014, 0.14, 1.3], "900 K": [0.0011, 0.011, 0.11, 1.0]}, "third": {"300 K": [0.00049, 0.0049, 0.048, 0.46], "600 K": [0.00047, 0.0047, 0.047, 0.46], "900 K": [0.00058, 0.0058, 0.059, 0.6]}}, "fermi_level_below_the_valence_band_top_eV": {"300 K": [-0.18, -0.12, -0.06, 0.01], "600 K": [-0.4, -0.29, -0.17, -0.04], "900 K": [-0.64, -0.46, -0.28, -0.1]}, "conductivity_mass_in_electron_masses": {"300 K": [11, 11, 11, 12], "600 K": [16, 16, 16, 17], "900 K": [20, 20, 20, 21]}, "seebeck_mass_in_electron_masses": {"300 K": [9.2, 9.2, 9.2, 8.8], "600 K": [6.2, 6.2, 6.2, 5.7], "900 K": [5.2, 5.2, 5.2, 5.0]}, "highest_power_factor_over_relaxation_time_1e10_W_per_m_K2_s": {"300 K": 8.5, "600 K": 8.2, "900 K": 8.8}, "doping_at_that_power_factor_per_cm3": {"300 K": 1e+21, "600 K": 1e+21, "900 K": 1e+21}, "seebeck_coefficient_at_that_power_factor_microvolt_per_K": {"300 K": 190, "600 K": 221, "900 K": 254}, "gap_of_these_bands_eV": 5.64}, "ground_state": {"method": "r²SCAN", "program": "dft", "energy_above_hull_meV_per_atom": 14, "magnetic_order": "none"}, "notes_on_the_results": {"notes": ["The holes are so heavy that they may hop rather than move in bands, which the calculation assumes.", "The bands have a gap of 5.64 eV, against a gap of 5.64 eV without spin–orbit coupling.", "Within 0.3 eV of their top, the valence bands have maxima at Γ (one valley), at the zone-boundary point k = (0, 0, 0.5) (one valley, 0.03 eV lower) and at a point near k = (0.46, 0.25, 0) (2 valleys, 0.20 eV lower). Here k is in the reciprocal axes of the conventional cell. Valleys with a barrier of under 15 meV between them count as one. Where two bands cross, the interpolation can make the crossing look like a valley.", "The sums count the calculated bands' states within 1.2 eV of the band edges, with BoltzTraP2's limit on the Fermi function's argument (fd._FD_XMAX) set to 60. For the second set, our script finds the mean squared velocity at each energy in bins of 0.005 meV, on up to eight randomly shifted k-meshes.", "BoltzTraP2 interpolated the bands from 337 k-points that symmetry leaves distinct, and misses further points near the edges by about 1 meV. The crystal's lattice planes lie up to 9.3 Å apart, so each k-point near a band edge was put on a line of 12 across the zone, at right angles to those planes. As a check, the sums were repeated with lines of half as many, and with a Fourier series that is smoother from one line to the next, each time with other random shifts. That changes the given tables of Seebeck coefficients and conductivities by 4% or less, with a coefficient's size taken as at least 86 μV/K and at most 500.", "The highest power factor is sought among the dopings of 10¹⁷ to 10²¹ per cm³ that give the coefficient the carriers' own sign, and leave the Fermi level within 0.5 eV of the gap. At 300, 600 and 900 K it is still rising at one of those limits.", "The remaining notes are on the crystal's structure and ground state.", "The crystal lies 14 meV per atom above another structure of this formula, a measured one (COD 9014595) in space group Pnma."]}, "run_times": {"this_property": ["r²SCAN+SOC single point with band energies, 5 runs (28 atoms, 30 k-points): from 37 s (bands at 29 k-points) to 2.5 min (bands at 123 k-points) on 16 vCPUs, summing to 6.8 min.", "BoltzTraP2, band interpolation and Boltzmann transport, 3 runs (28 atoms, 23 bands): from 17 s to 18 s (both of those: 337 irreducible k-points) on 4 vCPUs (AMD EPYC), summing to 52 s.", "BoltzTraP2, band interpolation and search for valleys (28 atoms, 23 bands, 98 irreducible k-points): 3 s on 4 vCPUs (Intel Xeon).", "Together these used 1.9 vCPU-hours."]}}